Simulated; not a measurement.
{"formula": "AuInTe2", "space_group": "P-1", "property": "one free layer's structure and bands, and the energy to peel it off the crystal", "method": {"name": "r²SCAN+rVV10, with HSE06 for the gap that is marked so", "program": "dft", "known_error": "In our tests its exfoliation energies lay within the wide scatter of measurements for three crystals and 35% under the one measurement for a fourth, the gaps of 11 monolayers were on average a fifth narrower than tunnelling spectra give on a substrate (which itself narrows them), and the ionisation energies of three dichalcogenides were within 0.15 eV of the usual values on a substrate, so that with the narrow gaps their affinities came out 0.4 to 0.6 eV too large, while wide-gap BN's ionisation energy was 1.5 eV too small. Those tests were all without HSE06."}, "notes": ["Here k is in the reciprocal vectors of the layer's cell.", "The layer's other figures leave out spin–orbit coupling.", "The shortest contact between the crystal's layers is Te–Te.", "The layer was relaxed with about 14 Å of vacuum between its images, keeping its symmetry, and wasn't tested for distortions or unstable vibrations. Its cell is converged to about 0.3% by its stress, with any steps made between relaxations in fixed cells.", "The space group and the ground state are the bulk crystal's, as are the sizes of the errors in the later notes, though their warnings about the method hold for the layer too.", "The remaining notes are on the crystal's structure and ground state.", "Without spin–orbit coupling, a narrow gap in r²SCAN+rVV10 of a compound of Sb, Te, Hg or Tl can be too wide as well as too narrow."], "caution": "Some of these results are doubtful; see the notes after them.", "values": {"exfoliation_energy_meV_per_Å2": 21.0, "exfoliation_energy_meV_per_atom": 81, "layer_band_gap_eV": 0.92, "layer_gap_is_direct": false, "layer_least_direct_gap_eV": 1.29, "layer_valence_top_at": "a point near k = (0.07, −0.17)", "layer_conduction_bottom_at": "k = (0, 0.5)", "layer_band_gap_hse06_eV": 1.28, "layer_band_gap_with_spin_orbit_eV": 0.88, "layer_ionisation_energy_eV": 5.08, "layer_electron_affinity_eV": 4.17, "layer_magnetic_order": "none", "layer_thickness_between_outermost_nuclei_Å": 6.38, "layer_strain_when_freed_percent": {"least": -0.2, "greatest": 0.7}, "layer_spacing_in_the_crystal_Å": 8.25, "shortest_contact_between_layers_Å": 3.86}, "structure": {"free_layer": {"layer_group_in_its_standard_setting": "p-1", "cell": {"a": 4.503, "b": 6.911, "gamma": 94.75}, "columns": ["element", "x", "y", "height_Å"], "atoms": [["Au", 0.9022, 0.5482, -1.782], ["Au", 0.0978, 0.4518, 1.782], ["In", 0.5444, 0.1748, -1.586], ["In", 0.4556, 0.8252, 1.586], ["Te", 0.0575, 0.2462, -3.19], ["Te", 0.4526, 0.7533, -1.197], ["Te", 0.5474, 0.2467, 1.197], ["Te", 0.9425, 0.7538, 3.19]], "relaxed_in": "r²SCAN+rVV10"}, "bulk_crystal": {"cell": {"a": 4.494, "b": 6.883, "c": 8.62, "alpha": 88.85, "beta": 106.81, "gamma": 94.26}, "sites": [["Au", "2i", 0.2211, 0.4512, 0.2214], ["In", "2i", 0.4376, 0.1717, 0.8042], ["Te", "2i", 0.1592, 0.756, 0.3915], ["Te", "2i", 0.3716, 0.7519, 0.8589]], "relaxed_in": "r²SCAN+rVV10", "starting_structure": "a calculated one from the Alexandria database"}}, "ground_state": {"method": "r²SCAN+rVV10", "program": "dft", "energy_above_hull_meV_per_atom": 44, "magnetic_order": "none"}, "notes_on_the_results": {"notes": ["Where the edges lie is less sure than the gap, since other valleys may come close.", "In HSE06, by the DFT code, at the same positions and without spin–orbit coupling, the layer's gap is 1.28 eV, indirect by 0.39 eV. The crystal's gap in HSE06 is 0.74 eV.", "In the DFT code's r²SCAN+rVV10, the layer's gap is 0.88 eV with spin–orbit coupling and 0.92 eV without.", "The remaining notes are on the crystal's structure and ground state.", "Another structure of this formula, one from OQMD in space group I-42m, lies 36 meV per atom below the crystal."]}, "run_times": {"this_property": ["r²SCAN+rVV10 single point, 3 runs (8 atoms, 175 k-points): 11 to 19 s each on 16 vCPUs (Intel Xeon), summing to 44 s.", "r²SCAN+rVV10 single point, 3 runs (8 atoms, cell with vacuum): from 14 s (20 k-points) to 25 s (35 k-points) on 4 vCPUs (Intel Xeon), summing to 57 s.", "r²SCAN+rVV10 relaxation in a fixed cell, 5 runs (8 atoms, 35 k-points, cell with vacuum): from 10 s (6 steps) to 21 s (7 steps) on 16 vCPUs, summing to 75 s.", "r²SCAN+rVV10 single point with band energies, 6 runs (8 atoms, 20 k-points, cell with vacuum): from 8 s (bands at 45 k-points) to 21 s (bands at 54 k-points) on 16 vCPUs, summing to 85 s.", "HSE06 single point with band energies (8 atoms, 18 k-points, bands at 3 k-points, cell with vacuum): 27 s on 32 vCPUs (Intel Xeon).", "HSE06 single point with band energies (8 atoms, 72 k-points, bands at 5 k-points): 36 s on 16 vCPUs (Intel Xeon).", "r²SCAN+rVV10+SOC single point with band energies (8 atoms, 20 k-points, bands at 15 k-points, cell with vacuum): 37 s on 16 vCPUs (Intel Xeon).", "Together these used 92 vCPU-minutes."]}}